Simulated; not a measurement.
{"formula": "La3Co2(CN)2N", "space_group": "I4/mmm", "property": "Bader charges", "method": {"name": "r²SCAN, with Bader's analysis of the density", "program": "our DFT code", "known_error": "In our tests on over 100 crystals, our DFT code's and VASP's mean charges of an element differed by 0.01 e in the median, and by about 0.3 e at most, in perchlorates, where our DFT code's match a calculation with all the electrons."}, "notes": ["Sites are numbered by element in the order of the structure's list, and are given only where an element's atoms differ by 0.05 e or more.", "A Bader charge is not an oxidation state: in a salt it's usually smaller, and in an alloy it also counts how the atoms share the space.", "Our own script averages the atoms' charges, and gives any maximum of the density on a bond between two like atoms of a non-metal or metalloid to those atoms.", "Electrons between the atoms, as in an electride, count as an atom's unless the density has a maximum there.", "The remaining notes are on the crystal's structure and ground state.", "r²SCAN puts the magnetic metals Cr, Fe and Co too low in energy beside many of their compounds, so this crystal's energy above the hull may be too high."], "values": {"mean_charges_e": {"La": 1.69, "Co": 0.28, "C": -0.35, "N": -1.65}, "charges_of_unlike_sites_e": {"La1": 1.76, "La2": 1.66, "N1": -1.8, "N2": -1.57}, "mean_basin_volumes_Å3": {"La": 18.7, "Co": 10.7, "C": 8.3, "N": 13.5}}, "structure": {"cell": {"a": 3.647, "c": 20.208}, "sites": [["La", "2a", 0, 0, 0], ["La", "4e", 0, 0, 0.3678], ["Co", "4d", 0, 0.5, 0.25], ["C", "4e", 0, 0, 0.1968], ["N", "2b", 0, 0, 0.5], ["N", "4e", 0, 0, 0.1277]], "relaxed_in": "r²SCAN", "starting_structure": "a calculated one from the Open Quantum Materials Database"}, "ground_state": {"method": "r²SCAN", "program": "our DFT code", "energy_above_hull_meV_per_atom": 135, "magnetic_order": "none"}, "run_times": {"this_property": ["Our DFT code, r²SCAN single point with Bader charges (10 atoms, 675 k-points): 25 s on 4 vCPUs (AMD EPYC)."]}}